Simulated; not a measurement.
{"formula": "RbH2PO4", "space_group": "Fdd2", "property": "band gap", "method": {"name": "HSE06, without phonons or spin–orbit coupling, but for the values that name the coupling", "program": "dft"}, "values": {"band_gap_eV": 7.16, "gap_type": "direct", "valence_top_at": "Γ", "conduction_bottom_at": "Γ", "least_direct_gap_eV": 7.16, "band_gap_with_spin_orbit_eV": 7.16}, "structure": {"cell": {"a": 10.739, "b": 10.878, "c": 7.285}, "sites": [["Rb", "8a", 0, 0, 0], ["H", "16b", 0.0708, 0.2095, 0.6346], ["P", "8a", 0, 0, 0.5187], ["O", "16b", 0.0289, 0.3856, 0.1287], ["O", "16b", 0.1138, 0.0288, 0.3873]], "relaxed_in": "r²SCAN", "starting_structure": "a calculated one from the Materials Project"}, "ground_state": {"method": "r²SCAN", "program": "dft", "energy_above_hull_meV_per_atom": 0, "band_gap_eV": 6.03, "magnetic_order": "none"}, "notes_on_the_results": {"notes": ["Spin–orbit coupling doesn't change the gap in r²SCAN on this structure, and so is taken not to change HSE06's."], "on_the_method": {"known_error": "In our tests on 19 crystals other than halides to which it gave over 6 eV, HSE06 missed the measured gap, mostly an edge of absorption, by 0.65 eV on average, and was usually too narrow."}}, "run_times": {"this_property": ["HSE06 single point with band energies (16 atoms, 3×3×3 k-mesh, bands at 5 k-points): 14 s on 16 vCPUs (Intel Xeon).", "r²SCAN+SOC single point with band energies (16 atoms, 45 k-points, with a search for the band edges over many further k-points): 29 s on 16 vCPUs (AMD EPYC).", "Together these used 11 vCPU-minutes.", "Of these, the runs added for a study of the band edges with spin–orbit coupling (methods run: r²SCAN+SOC) used 7.7 vCPU-minutes.", "A calculation may also rest on runs that weren't added for it."]}}